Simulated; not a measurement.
{"formula": "ZrTaO4", "space_group": "I4_1md", "property": "electric field gradients and quadrupole couplings", "method": {"name": "r²SCAN", "program": "dft", "known_error": "In our tests on 74 crystals, none a known magnet or with a U, 83 quadrupole couplings lay typically 10% from the measured ones, but small ones can be far off, and in four salts with nearly degenerate d orbitals Fe's Mössbauer splittings were mostly 1.6 to 3 times too large."}, "notes": ["The gradients are for atoms at rest. Vzz is the tensor's principal value of largest size. A coupling is the size of eQVzz/h, for the isotope's tabulated quadrupole moment Q (Stone, IAEA, INDC(NDS)-0833, 2021). A site's number counts its element's sites in the structure's order.", "Spin–orbit coupling is left out, which can move the gradients at and beside Ta. In our tests it moved some heavy elements' by next to nothing, and Bi's in Bi₂Se₃ by over half.", "The remaining notes are on the crystal's structure and ground state.", "The ground state's two gaps alone don't show whether spin–orbit coupling has inverted the bands.", "r²SCAN can choose the wrong magnetic order, or give one to a crystal that really has none."], "caution": "Some of these results are doubtful; see the notes after them.", "structure": {"cell": {"a": 6.875, "c": 6.262}, "sites": [["Zr", "4a", 0, 0, 0], ["Ta", "4a", 0, 0, 0.4962], ["O", "8b", 0, 0.292, 0.5167], ["O", "8b", 0, 0.3025, 0.991]], "relaxed_in": "r²SCAN", "starting_structure": "a calculated one from the Alexandria database"}, "values": {"sites": {"Zr": {"Vzz_1e21_V_per_m2": 6.75, "asymmetry": 0.71, "isotope": "91Zr", "quadrupole_coupling_size_MHz": 28.7, "highest_NQR_line_MHz": 7.97}, "Ta": {"Vzz_1e21_V_per_m2": 7.55, "asymmetry": 0.67, "isotope": "181Ta", "quadrupole_coupling_size_MHz": 579, "highest_NQR_line_MHz": 118}, "O1": {"Vzz_1e21_V_per_m2": 2.14, "asymmetry": 0.84, "isotope": "17O", "quadrupole_coupling_size_MHz": 1.32, "highest_NQR_line_MHz": 0.359}, "O2": {"Vzz_1e21_V_per_m2": -1.99, "asymmetry": 0.77, "isotope": "17O", "quadrupole_coupling_size_MHz": 1.23, "highest_NQR_line_MHz": 0.339}}}, "ground_state": {"method": "r²SCAN", "program": "dft", "energy_above_hull_meV_per_atom": 114, "magnetic_order": "antiferromagnetic"}, "notes_on_the_results": {"notes": ["By Löwdin's projections, O1's p orbital along the axis of Vzz holds 1.63 electrons, and the two across it 1.68 each on average; O2's p orbital along the axis of Vzz holds 1.71 electrons, and the two across it 1.65 each on average. These counts move charge from anions to cations, so they compare only between sites with like neighbours, and to about 0.03 electron. In our tests an imbalance of under 0.2 electron followed the gradient poorly.", "The gradients are those of the magnetic state, whose order, uneven filling of the orbitals or slight distortion can give a site a gradient or an asymmetry that the structure's symmetry forbids. Where it makes a site's atoms differ, the largest is given. Vzz runs from −2.06 to +2.14 at O1, from ±1.86 to 1.99 at O2, from +6.44 to +6.75 at Zr and from −5.27 to +7.55 at Ta. An NQR line leaves out the hyperfine field of that order, which would split it.", "Where the asymmetry is near 1, Vzz's sign and axis say little.", "The remaining notes are on the crystal's structure and ground state.", "In its magnetic order, a distortion strains the crystal by up to 0.3% and shifts atoms by up to 0.07 Å, which is averaged out in the structure that is given.", "In r²SCAN, a gap as narrow as this crystal's is often half the real one, or less."]}, "run_times": {"this_property": ["r²SCAN single point with electric field gradients (24 atoms, 288 k-points, spin-polarised): 1.9 min on 16 vCPUs (AMD EPYC).", "r²SCAN single point (24 atoms, 288 k-points, spin-polarised): 2.5 min on 16 vCPUs (AMD EPYC).", "Together these used 70 vCPU-minutes."]}}